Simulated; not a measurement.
{"series": "elimination from an adsorbed fragment, as the crystal changes (reaction: SiH₃* → SiH* + H₂(g); face: (110); cover of the other sites: H; site: two bonded surface atoms)", "what_changes": "the crystal", "about": "These values are gathered from the members' own records, and the series may have further members that aren't given here. A pair of members is compared in the methods that have both. The methods disagree on it if two put it in opposite orders, each by more than any stated margin, and it's otherwise too close to tell if one is within that margin. Signs are counted likewise. A percentage is null where the mean size is within the margin. Agreement between methods doesn't show that they're right.", "quantities": [{"quantity": "the largest rise on the whole way from the reactants to the products, any desorption included, in eV", "methods_and_checks": ["Plane-wave PAW DFT on slabs in the DFT code, with no zero-point terms. A learned potential proposed the structures, r²SCAN+rVV10 converged them, and any other method is a single point on those. This sort of step hasn't been checked against measurements. Where 17 of our saddles' energies from the gas were set against experiments, mostly for small molecules on silicon and metals, r²SCAN+rVV10 was off by 0.38 eV on average (70% of their mean size), and too low in 16. On the same structures the error was 0.30 eV (55%) in rev-vdW-DF2, 0.28 eV (51%) in RPBE. RPBE has no dispersion term, so can put a state that dispersion binds, as it does a large adsorbed molecule, far too high. The methods' agreement is therefore also counted without it. A value “on a cluster” is a hybrid's on the slab, corrected to the named method on a cluster that is cut from it, and so isn't independent of that hybrid's."], "members": [{"member": "Ge, at two bonded surface atoms (Ge–SiH₃ and Ge–H)", "note": "Its own record lists a doubt. One of its bonds parts where no saddle was located, so its value may be too low.", "r²SCAN+rVV10": 2.15, "CCSD(T) on a cluster": 2.34, "HSE06-D3(BJ)": 2.18, "rev-vdW-DF2": 2.03, "RPBE": 2.09, "ωB97M-V": 2.28}, {"member": "Si, at two bonded surface atoms (Si–SiH₃ and Si–H)", "note": "Its own record lists a doubt.", "r²SCAN+rVV10": 2.18, "CCSD(T) on a cluster": 2.29, "HSE06-D3(BJ)": 2.15, "rev-vdW-DF2": 1.97, "RPBE": 2.0, "ωB97M-V": 2.25}], "agreement": {"margin": 0.03, "all methods but CCSD(T) on a cluster and RPBE": {"on_each_member's_sign": {"agree": 2, "disagree": 0}, "on_each_pair's_order": {"agree": 0, "disagree": 0, "too_close_to_tell": 1}}, "all methods": {"on_each_member's_sign": {"agree": 2, "disagree": 0}, "on_each_pair's_order": {"agree": 0, "disagree": 0, "too_close_to_tell": 1}}, "HSE06-D3(BJ) against r²SCAN+rVV10": {"on_each_member's_sign": {"agree": 2, "disagree": 0}, "on_each_pair's_order": {"agree": 0, "disagree": 0, "too_close_to_tell": 1}, "mean_difference": 0.0, "mean_absolute_difference_as_percent_of_the_mean_size": 1.4, "mean_absolute_difference_in_changes_between_members_as_percent_of_their_mean_size": 200.0}, "rev-vdW-DF2 against r²SCAN+rVV10": {"on_each_member's_sign": {"agree": 2, "disagree": 0}, "on_each_pair's_order": {"agree": 0, "disagree": 0, "too_close_to_tell": 1}, "mean_difference": -0.165, "mean_absolute_difference_as_percent_of_the_mean_size": 7.6, "mean_absolute_difference_in_changes_between_members_as_percent_of_their_mean_size": 300.0}, "ωB97M-V against r²SCAN+rVV10": {"on_each_member's_sign": {"agree": 2, "disagree": 0}, "on_each_pair's_order": {"agree": 0, "disagree": 0, "too_close_to_tell": 1}, "mean_difference": 0.1, "mean_absolute_difference_as_percent_of_the_mean_size": 4.6, "mean_absolute_difference_in_changes_between_members_as_percent_of_their_mean_size": 200.0}, "CCSD(T) on a cluster against r²SCAN+rVV10": {"on_each_member's_sign": {"agree": 2, "disagree": 0}, "on_each_pair's_order": {"agree": 0, "disagree": 0, "too_close_to_tell": 1}, "mean_difference": 0.15, "mean_absolute_difference_as_percent_of_the_mean_size": 6.9, "mean_absolute_difference_in_changes_between_members_as_percent_of_their_mean_size": 266.7}, "RPBE against r²SCAN+rVV10": {"on_each_member's_sign": {"agree": 2, "disagree": 0}, "on_each_pair's_order": {"agree": 0, "disagree": 0, "too_close_to_tell": 1}, "mean_difference": -0.12, "mean_absolute_difference_as_percent_of_the_mean_size": 5.5, "mean_absolute_difference_in_changes_between_members_as_percent_of_their_mean_size": 400.0}}}, {"quantity": "the reaction energy, in eV", "methods_and_checks": ["Plane-wave PAW DFT on slabs in the DFT code, with no zero-point terms. A learned potential proposed the structures, r²SCAN+rVV10 converged them, and any other method is a single point on those. This sort of step hasn't been checked against measurements. Where 17 of our saddles' energies from the gas were set against experiments, mostly for small molecules on silicon and metals, r²SCAN+rVV10 was off by 0.38 eV on average (70% of their mean size), and too low in 16. On the same structures the error was 0.30 eV (55%) in rev-vdW-DF2, 0.28 eV (51%) in RPBE. RPBE has no dispersion term, so can put a state that dispersion binds, as it does a large adsorbed molecule, far too high. The methods' agreement is therefore also counted without it. A value “on a cluster” is a hybrid's on the slab, corrected to the named method on a cluster that is cut from it, and so isn't independent of that hybrid's."], "members": [{"member": "Ge, at two bonded surface atoms (Ge–SiH₃ and Ge–H)", "note": "Its own record lists a doubt.", "r²SCAN+rVV10": 1.96, "CCSD(T) on a cluster": 2.25, "HSE06-D3(BJ)": 1.98, "rev-vdW-DF2": 1.6, "RPBE": 1.54, "ωB97M-V": 2.23}, {"member": "Si, at two bonded surface atoms (Si–SiH₃ and Si–H)", "note": "Its own record lists a doubt.", "r²SCAN+rVV10": 2.12, "HSE06-D3(BJ)": 2.12, "rev-vdW-DF2": 1.86, "RPBE": 1.8, "ωB97M-V": 2.27}], "agreement": {"margin": 0.03, "all methods but CCSD(T) on a cluster and RPBE": {"on_each_member's_sign": {"agree": 2, "disagree": 0}, "on_each_pair's_order": {"agree": 1, "disagree": 0}}, "all methods": {"on_each_member's_sign": {"agree": 2, "disagree": 0}, "on_each_pair's_order": {"agree": 1, "disagree": 0}}, "HSE06-D3(BJ) against r²SCAN+rVV10": {"on_each_member's_sign": {"agree": 2, "disagree": 0}, "on_each_pair's_order": {"agree": 1, "disagree": 0}, "mean_difference": 0.01, "mean_absolute_difference_as_percent_of_the_mean_size": 0.5, "mean_absolute_difference_in_changes_between_members_as_percent_of_their_mean_size": 12.5}, "rev-vdW-DF2 against r²SCAN+rVV10": {"on_each_member's_sign": {"agree": 2, "disagree": 0}, "on_each_pair's_order": {"agree": 1, "disagree": 0}, "mean_difference": -0.31, "mean_absolute_difference_as_percent_of_the_mean_size": 15.2, "mean_absolute_difference_in_changes_between_members_as_percent_of_their_mean_size": 62.5}, "ωB97M-V against r²SCAN+rVV10": {"on_each_member's_sign": {"agree": 2, "disagree": 0}, "on_each_pair's_order": {"agree": 1, "disagree": 0}, "mean_difference": 0.21, "mean_absolute_difference_as_percent_of_the_mean_size": 10.3, "mean_absolute_difference_in_changes_between_members_as_percent_of_their_mean_size": 75.0}, "RPBE against r²SCAN+rVV10": {"on_each_member's_sign": {"agree": 2, "disagree": 0}, "on_each_pair's_order": {"agree": 1, "disagree": 0}, "mean_difference": -0.37, "mean_absolute_difference_as_percent_of_the_mean_size": 18.1, "mean_absolute_difference_in_changes_between_members_as_percent_of_their_mean_size": 62.5}}}]}